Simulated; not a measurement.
{"material": "Cu(111) on CaF₂(111) (fluorite structure)", "family": "metal films on oxides and halides", "design": {"metal": "Cu(111)", "substrate": "CaF2(111)"}, "interface": "Cu(111) on CaF₂(111) (fluorite structure)", "metal_structure": "fcc", "model": "A clean film on a clean face, at 0 K. It is strained to a common cell with at least six of its atoms to a layer, and never to a smaller one or a multiple of that, even where the two lattices match, so it usually meets the face at many different sites. The work of adhesion is the work to part them, or twice the metal's surface energy if that is less. The contact angle follows from it by the Young–Dupré equation.", "method": "r²SCAN+rVV10 with PAW at 450 eV, in the DFT code. The learned potential PET-MAD searched for the face's reconstruction and the film's placing, and DFT relaxed the lowest that it found, with the ceramic's lower half held and the film's outer layers rigid. There is no dipole correction. Each material's crystal and surface energy, and an insulator's band edges, were calculated once beforehand, and aren't among this design's timed runs.", "check_against_measurements": {"summary": "The work of adhesion was compared with published wetting, mostly read at second hand (Harding 1970, Ogino 1973, Li 1992, Gladkikh 2015, and others). Nearly all is of liquid drops, whose works were divided by 0.78, the median ratio of the liquids' measured tensions to the calculated surface energies. On 46 pairs, changes were 0.73 J/m² off, against 0.84 for predicting none, but changes of substrate alone were no better than predicting none, and Fe, Co and Ni on silica came out about 1 J/m² too low. So the least change is supported only for a change of metal. A single contact angle, fitted to all pairs, does better, at 0.60. Pairs that reacted in the laboratory were left out, though some are allowed here, such as Ti on MgO. The angle was not scored, and the height and the barrier are unchecked. Three pairs that were found later, on Y₂O₃ and BaTiO₃, were missed by 0.4 to 0.6 J/m², and leave those figures nearly as they are. Only 16 of the listed crystals were compared, so the rest are unchecked, as are films of Sb, Bi and compounds.", "properties": {"work of adhesion": {"bar": "missed, with an error in a change of 0.73 J/m² where at most 0.45 was allowed, and 73% of signs right where 80% were needed", "least_change_taken_as_resolved": "0.8 J/m²"}}, "failed": {"a work of adhesion's change between two substrates": "an error in a change of 0.68 J/m², against a bar of 0.45 and 0.60 for predicting no change"}}, "work_of_adhesion_J_per_m2": 0.43, "work_to_part_J_per_m2": 0.43, "work_to_part_before_sides_relax_J_per_m2": 0.45, "work_to_part_by_PET_MAD_J_per_m2": 0.32, "given_back_as_sides_relax_J_per_m2": {"film": 0.02, "ceramic": 0.0}, "contact_angle_degrees": 140, "metal_surface_energy_J_per_m2": 1.85, "ceramic_surface_energy_mean_of_both_faces_J_per_m2": 0.6, "first_layer_above_highest_ceramic_atom_angstrom": 2.44, "first_layer_to_nearest_ceramic_atom": {"Cu–F": {"least_angstrom": 2.45, "mean_angstrom": 2.85, "film_atoms": 7, "film_atoms_near_the_least": 3, "near_means_within_angstrom": 0.35}, "Cu–Ca": {"least_angstrom": 3.38, "mean_angstrom": 3.56, "film_atoms": 7, "film_atoms_near_the_least": 6, "near_means_within_angstrom": 0.35}}, "in_the_top_angstrom_of_a_cell_of_the_bare_face": "1 F and 1 Ca", "area_angstrom2": 38.1, "film_principal_strains": [-0.0043, -0.0043], "angle_as_laid_between_film_shortest_in_plane_bond_and_face_shortest_repeat_degrees": 10.9, "k_mesh": [5, 5, 1], "electron_barrier_with_HSE06_edges_eV": 4.03, "ceramic_HSE06_gap_on_its_mesh_eV": 9.53, "barrier_range_over_the_middle_atoms_eV": 0.07, "barrier_definition": "The bulk's HSE06 conduction edge, lined up on the electrostatic potential at the slab's middle atoms, less the slab's r²SCAN+rVV10 Fermi level. The range is the span of those atoms' line-ups. That span is between single sites of a thin, relaxed slab, and isn't the mean's error. In 173 test designs the innermost atoms alone moved the mean by at most about 0.25 eV.", "bulk_HSE06_and_r2SCAN_edges_seconds_on_16_CPUs": 4, "structure_relaxed_by_PET_MAD": {"cell_angstrom": [[5.745, 3.317, 0.0], [-5.745, 3.317, 0.0], [0.0, 0.0, 27.488]], "elements": ["F", "F", "F", "Ca", "Ca", "Ca", "F", "F", "F", "F", "F", "F", "Ca", "Ca", "Ca", "F", "F", "F", "F", "F", "F", "Ca", "Ca", "Ca", "F", "F", "F", "Cu", "Cu", "Cu", "Cu", "Cu", "Cu", "Cu", "Cu", "Cu", "Cu", "Cu", "Cu", "Cu", "Cu", "Cu", "Cu", "Cu", "Cu", "Cu", "Cu", "Cu", "Cu", "Cu", "Cu", "Cu", "Cu", "Cu", "Cu"], "positions_angstrom": [[-3.825, 2.212, 5.5], [-1.91, 5.528, 5.5], [0.004, 2.212, 5.5], [0.001, 4.42, 6.313], [-3.828, 4.42, 6.313], [3.831, 4.42, 6.313], [-1.912, 3.316, 7.116], [-5.742, 3.316, 7.116], [1.917, 3.316, 7.116], [0.001, 4.422, 8.659], [-3.829, 4.422, 8.659], [-1.914, 1.105, 8.659], [-1.915, 3.317, 9.454], [0.0, 0.0, 9.454], [1.915, 3.317, 9.454], [-3.837, 2.212, 10.301], [3.833, 2.221, 10.301], [0.007, 2.205, 10.3], [-1.911, 3.321, 11.844], [0.0, 6.63, 11.89], [1.918, 3.323, 11.873], [1.918, 5.533, 12.615], [3.829, 2.212, 12.616], [0.004, 2.21, 12.611], [-0.028, 4.381, 13.491], [-3.784, 4.419, 13.477], [3.82, 4.478, 13.483], [-2.936, 4.296, 15.737], [-1.268, 6.174, 15.899], [-3.731, 6.658, 15.877], [-0.431, 3.836, 15.699], [0.362, 8.083, 15.894], [3.659, 5.213, 15.712], [1.203, 5.718, 15.908], [-1.812, 3.341, 17.764], [-0.174, 5.226, 17.896], [-2.646, 5.691, 17.884], [-5.113, 6.206, 17.877], [1.474, 7.14, 17.901], [-1.003, 7.611, 17.894], [2.314, 4.767, 17.884], [-0.72, 2.395, 19.932], [0.921, 4.29, 19.932], [-1.541, 4.764, 19.932], [-4.003, 5.238, 19.932], [2.562, 6.186, 19.932], [0.1, 6.659, 19.932], [-2.362, 7.133, 19.932], [-2.909, 4.29, 21.988], [-1.267, 6.186, 21.988], [-3.729, 6.659, 21.988], [-0.447, 3.816, 21.988], [0.374, 8.081, 21.988], [3.657, 5.238, 21.988], [1.195, 5.712, 21.988]]}, "structure_relaxed_by_DFT": {"cell_angstrom": [[5.745, 3.317, 0.0], [-5.745, 3.317, 0.0], [0.0, 0.0, 27.488]], "elements": ["F", "F", "F", "Ca", "Ca", "Ca", "F", "F", "F", "F", "F", "F", "Ca", "Ca", "Ca", "F", "F", "F", "F", "F", "F", "Ca", "Ca", "Ca", "F", "F", "F", "Cu", "Cu", "Cu", "Cu", "Cu", "Cu", "Cu", "Cu", "Cu", "Cu", "Cu", "Cu", "Cu", "Cu", "Cu", "Cu", "Cu", "Cu", "Cu", "Cu", "Cu", "Cu", "Cu", "Cu", "Cu", "Cu", "Cu", "Cu"], "positions_angstrom": [[-3.825, 2.212, 5.5], [-1.91, 5.528, 5.5], [0.004, 2.212, 5.5], [0.001, 4.42, 6.313], [-3.828, 4.42, 6.313], [3.831, 4.42, 6.313], [-1.912, 3.316, 7.116], [-5.742, 3.316, 7.116], [1.917, 3.316, 7.116], [0.001, 4.422, 8.659], [-3.829, 4.422, 8.659], [-1.914, 1.105, 8.659], [-1.915, 3.317, 9.454], [0.0, 0.0, 9.454], [1.915, 3.317, 9.454], [-3.834, 2.213, 10.249], [3.824, 2.212, 10.249], [0.001, 2.206, 10.249], [-1.918, 3.314, 11.784], [-0.014, 6.62, 11.794], [1.906, 3.323, 11.791], [1.904, 5.527, 12.585], [3.815, 2.209, 12.585], [-0.005, 2.201, 12.581], [-0.024, 4.394, 13.386], [-3.835, 4.42, 13.336], [3.815, 4.44, 13.367], [-2.908, 4.295, 15.796], [-1.258, 6.184, 15.879], [-3.72, 6.661, 15.858], [-0.431, 3.83, 15.74], [0.38, 8.084, 15.875], [3.668, 5.231, 15.757], [1.211, 5.718, 15.892], [-1.806, 3.341, 17.838], [-0.17, 5.23, 17.888], [-2.638, 5.702, 17.882], [-5.102, 6.201, 17.872], [1.474, 7.139, 17.898], [-0.995, 7.61, 17.886], [2.309, 4.766, 17.881], [-0.721, 2.395, 19.929], [0.92, 4.29, 19.929], [-1.542, 4.764, 19.929], [-4.004, 5.238, 19.929], [2.562, 6.186, 19.929], [0.1, 6.659, 19.929], [-2.362, 7.133, 19.929], [-2.91, 4.29, 21.985], [-1.268, 6.186, 21.985], [-3.73, 6.659, 21.985], [-0.448, 3.816, 21.985], [0.373, 8.081, 21.985], [3.656, 5.238, 21.985], [1.194, 5.712, 21.985]]}, "run_times": ["search of a film's placings with PET-MAD (55 atoms): 35 s on 16 vCPUs (AMD EPYC).", "r²SCAN+rVV10 relaxation of a slab, 5 runs (27 to 55 atoms): 30 to 130 s each on 16 vCPUs (AMD EPYC).", "r²SCAN+rVV10 levels of a slab (55 atoms): 45 s on 16 vCPUs (AMD EPYC)."]}